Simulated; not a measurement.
{"formula": "Y2Zn5Al3", "space_group": "P-4m2", "property": "electric field gradients and quadrupole couplings", "method": {"name": "r²SCAN", "program": "dft", "known_error": "In our tests on 74 crystals, 83 quadrupole couplings of various elements lay typically 10% from the measured ones, and within 25% four times in five, though small ones can be far off."}, "notes": ["The gradients are for atoms at rest. Vzz is the tensor's principal value of largest size. A coupling is the size of eQVzz/h, for the isotope's tabulated quadrupole moment Q (Stone, IAEA, INDC(NDS)-0833, 2021). A site's number counts its element's sites in the structure's order.", "At Y, Zn1, Zn2, Zn3 and Zn4, a coarser mesh of k-points may change the gradient by up to a quarter, or by 0.04 × 10²¹ V/m² where it is small."], "values": {"sites": {"Y": {"Vzz_1e21_V_per_m2": 4.17, "asymmetry": 0.06}, "Zn1": {"Vzz_1e21_V_per_m2": -1.39, "asymmetry": 0.0, "isotope": "67Zn", "quadrupole_coupling_size_MHz": 4.1, "highest_NQR_line_MHz": 1.23}, "Zn2": {"Vzz_1e21_V_per_m2": -1.37, "asymmetry": 0.0, "isotope": "67Zn", "quadrupole_coupling_size_MHz": 4.04, "highest_NQR_line_MHz": 1.21}, "Zn3": {"Vzz_1e21_V_per_m2": -2.58, "asymmetry": 0.0, "isotope": "67Zn", "quadrupole_coupling_size_MHz": 7.6, "highest_NQR_line_MHz": 2.28}, "Zn4": {"Vzz_1e21_V_per_m2": 0.98, "asymmetry": 0.18, "isotope": "67Zn", "quadrupole_coupling_size_MHz": 2.88, "highest_NQR_line_MHz": 0.859}, "Al1": {"Vzz_1e21_V_per_m2": -1.55, "asymmetry": 0.0, "Vzz_axis": "along c", "isotope": "27Al", "quadrupole_coupling_size_MHz": 5.48, "highest_NQR_line_MHz": 1.64}, "Al2": {"Vzz_1e21_V_per_m2": 0.33, "asymmetry": 0.05, "Vzz_axis": "at right angles to c", "isotope": "27Al", "quadrupole_coupling_size_MHz": 1.16, "highest_NQR_line_MHz": 0.349}}}, "structure": {"cell": {"a": 4.156, "c": 10.585}, "sites": [["Y", "2g", 0, 0.5, 0.2444], ["Zn", "1a", 0, 0, 0], ["Zn", "1b", 0.5, 0.5, 0], ["Zn", "1c", 0.5, 0.5, 0.5], ["Zn", "2g", 0, 0.5, 0.8731], ["Al", "1d", 0, 0, 0.5], ["Al", "2g", 0, 0.5, 0.6465]], "relaxed_in": "r²SCAN", "starting_structure": "a calculated one from the Alexandria database"}, "ground_state": {"method": "r²SCAN", "program": "dft", "energy_above_hull_meV_per_atom": 66, "magnetic_order": "none"}, "notes_on_the_results": {"notes": ["By Löwdin's projections, Al1's p orbital along the axis of Vzz holds 0.87 electrons, and the two across it 0.84 each on average; Al2's p orbital along the axis of Vzz holds 1.01 electrons, and the two across it 0.90 each on average. These counts move charge from anions to cations, so they compare only between sites with like neighbours, and to about 0.03 electron. In our tests an imbalance of under 0.2 electron followed the gradient poorly.", "The remaining notes are on the crystal's structure and ground state.", "Another structure of this formula, one from Alexandria in space group Ibam, lies 38 meV per atom below the crystal."]}, "run_times": {"this_property": ["r²SCAN single point with electric field gradients (10 atoms, 2,250 k-points): 51 s on 16 vCPUs (Intel Xeon).", "r²SCAN single point with electric field gradients (10 atoms, 968 k-points): 54 s on 4 vCPUs (Intel Xeon).", "r²SCAN single point (10 atoms, 486 k-points): 44 s on 4 vCPUs (Intel Xeon).", "Together these used 20 vCPU-minutes."]}}